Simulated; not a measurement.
{"formula": "Rb3Li2PuBr9", "space_group": "P-3m1", "property": "band gap", "method": {"name": "HSE06, without phonons or spin–orbit coupling", "program": "dft", "known_error": "We have no test on such magnets, and in our tests on four magnetic dioxides of actinides HSE06 missed the measured gap by 0.3 eV on average."}, "notes": ["Whether the gap is direct is judged in the zone of the magnetic cell, which is twice as large as the crystal's primitive cell and folds its bands.", "Spin–orbit coupling, which is left out, splits a partly filled f shell, and may change this gap markedly.", "The remaining notes are on the crystal's structure and ground state.", "A partly filled 5f shell has several states in r²SCAN, and a calculation can end in one that is up to 0.1 eV per atom above the lowest, with another gap and another ranking of the magnetic orders.", "r²SCAN puts the filled 5f levels of plutonium too high and the empty ones too low, so the real gap may be much wider than r²SCAN's, as it was by 1.5 to 2 eV in our tests of three dioxides.", "r²SCAN+rVV10 can choose the wrong magnetic order, or give one to a crystal that really has none."], "caution": "The crystal's structure or ground state is in some doubt; see the notes after the results.", "values": {"band_gap_eV": 1.4, "gap_type": "direct", "least_direct_gap_eV": 1.4, "band_gap_with_spin_orbit_eV": null}, "structure": {"cell": {"a": 7.608, "c": 9.58}, "sites": [["Rb", "1a", 0, 0, 0], ["Rb", "2d", "1/3", "2/3", 0.2875], ["Li", "2d", "1/3", "2/3", 0.882], ["Pu", "1b", 0, 0, 0.5], ["Br", "3e", 0.5, 0, 0], ["Br", "6i", 0.1683, 0.8317, 0.6683]], "relaxed_in": "r²SCAN+rVV10", "starting_structure": "a calculated one from the Alexandria database"}, "ground_state": {"method": "r²SCAN+rVV10", "program": "dft", "energy_above_hull_meV_per_atom": 25, "band_gap_eV": 0.51, "band_gap_with_spin_orbit_eV": 0.64, "magnetic_order": "antiferromagnetic"}, "notes_on_the_results": {"notes": ["HSE06 with spin–orbit coupling isn't set up here for magnets. The change that the coupling makes in r²SCAN+rVV10 would leave a gap of 1.53 eV, but what it does to this partly filled shell there needn't hold in HSE06.", "The remaining notes are on the crystal's structure and ground state.", "The ground state's moments on plutonium are the spins alone, without the orbital moments that spin–orbit coupling brings. The real moments on plutonium, and their order, may be quite different, or they may vanish.", "The spins lie 7.6 Å or more apart and hardly couple, so they would be paramagnetic at all but the lowest temperatures."]}, "run_times": {"this_property": ["HSE06 single point with band energies, 2 runs (30 atoms, 8 k-points, bands at 5 k-points, spin-polarised): 22 to 44 min each on 32 vCPUs (Intel Xeon).", "PBEsol+U single point, 2 runs (30 atoms, 4 k-points, spin-polarised): 53 to 86 s each on 4 vCPUs (Intel Xeon).", "PBEsol+U single point (30 atoms, 4 k-points, spin-polarised): 62 s on 16 vCPUs (Intel Xeon).", "PBEsol+U search for the lowest filling of the orbitals (30 atoms, 4 k-points, spin-polarised, light settings): 7.4 min on 4 vCPUs (Intel Xeon).", "Together these used 36 vCPU-hours."]}}